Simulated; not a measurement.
{"formula": "Ca2ZnOsO6", "space_group": "P2_1/c", "property": "plasma frequency and Fermi velocity", "method": {"name": "r²SCAN", "program": "The DFT code and BoltzTraP2 26.3.1", "known_error": "In our tests on 28 metals, its plasma frequencies missed the measured ones by 13% in the median and were mostly too high, most of all in the magnets Fe and FeSn, at 1.7 and 2.6 times the measured."}, "notes": ["BoltzTraP2 interpolated the bands from 660 irreducible k-points. The sums over the Fermi surface are at 300 K, without spin–orbit coupling. The plasma frequency is Drude's, unscreened. All electrons are taken to have one mean free path λ, which isn't calculated. Correlations that make electrons heavier are left out.", "These are the figures of the magnetic order that is given, and can change much with that order.", "The remaining notes are on the crystal's structure and ground state.", "Without a U, r²SCAN can turn an insulating oxide or halide with moments into a metal.", "The magnetic orders were compared without spin–orbit coupling, which is strong on Os, and can change which is lowest.", "r²SCAN can give a metal moments that are too large, or that the real one lacks, and can choose the wrong order."], "values": {"plasma_frequency_eV": 0.82, "rms_fermi_velocity_1e5_m_per_s": 1.04, "resistivity_times_mean_free_path_1e-16_ohm_m2": 82.4, "lowest_plasma_frequency_eV": 0.53, "highest_plasma_frequency_eV": 0.97, "resistivity_times_mean_free_path_along_best_axis_1e-16_ohm_m2": 58.9, "resistivity_times_mean_free_path_along_worst_axis_1e-16_ohm_m2": 170, "spin_polarisation_of_current_percent": 100}, "structure": {"cell": {"a": 5.389, "b": 5.583, "c": 9.325, "beta": 124.73}, "sites": [["Ca", "4e", 0.2315, 0.059, 0.747], ["Zn", "2a", 0, 0, 0], ["Os", "2d", 0.5, 0, 0.5], ["O", "4e", 0.16, 0.1933, 0.4514], ["O", "4e", 0.2652, 0.7158, 0.449], ["O", "4e", 0.3545, 0.0293, 0.2595]], "relaxed_in": "r²SCAN", "starting_structure": "a calculated one from the Alexandria database"}, "ground_state": {"method": "r²SCAN", "program": "dft", "energy_above_hull_meV_per_atom": 0, "magnetic_order": "ferromagnetic"}, "notes_on_the_results": {"notes": ["The plasma frequency is 0.97 eV along b, 0.90 along c and 0.53 normal to the bc plane, with a root mean square of 0.82.", "The resistivity times λ is 58.9 × 10⁻¹⁶ Ω m² along b, 74.0 along c and 170 normal to the bc plane, with a harmonic mean of 82.4.", "The mean plasma frequency is 0.82 eV for the majority spin and 0.00 eV for the minority spin, which add in squares. In these sums the two spins have 0.28 and 0.00 states per eV and atom. With one relaxation time, the current's spin polarisation is 100%, in favour of the majority spin.", "The remaining notes are on the crystal's structure and ground state.", "Spin–orbit coupling takes the ground state's density of states at the Fermi level from 0.30 to 0.17 per eV per atom."]}, "run_times": {"this_property": ["r²SCAN single point with band energies, 5 runs (20 atoms, 576 k-points, spin-polarised): from 83 s (bands at 100 k-points) to 2.3 min (bands at 320 k-points) on 16 vCPUs, summing to 9.0 min.", "BoltzTraP2, band interpolation and Boltzmann transport, 3 runs (20 atoms, 6 bands): from 2 s (100 irreducible k-points) to 3 s (660 irreducible k-points) on 4 vCPUs (AMD EPYC), summing to 7 s.", "Together these used 2.4 vCPU-hours."]}}